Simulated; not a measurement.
{"formula": "AgRhS2", "space_group": "P6_3/mmc", "property": "effective masses", "method": {"name": "r²SCAN without spin–orbit coupling or phonons, as the bare bands' conductivity masses, averaged over each edge's carriers at 300 K", "program": "The DFT code and BoltzTraP2 26.3.1", "known_error": "We have no test on the edges of a gap that may lie between d levels, whose masses depend strongly on the functional."}, "notes": ["A carrier's mass is the harmonic mean over directions.", "The distance to the next band is the least at one k-point, among the states within 0.1 eV of the edge.", "Coordinates of k are in the reciprocal axes of the conventional cell.", "The remaining notes are on the crystal's structure and ground state.", "r²SCAN puts Cu's and Ag's filled d levels too high, so such a compound's gap is typically 0.6 to 1.1 eV too narrow, and can close."], "caution": "Some of these results are doubtful; see the notes after them.", "structure": {"cell": {"a": 3.533, "c": 14.299}, "sites": [["Ag", "2c", "1/3", "2/3", 0.25], ["Rh", "2a", 0, 0, 0], ["S", "4f", "1/3", "2/3", 0.084]], "relaxed_in": "r²SCAN", "starting_structure": "a calculated one from the Alexandria database"}, "values": {"electron_mass_mₑ": 0.32, "electron_masses_by_direction_mₑ": {"in the ab plane": 0.35, "along c": 0.28}, "electron_density_of_states_mass_mₑ": 1.1, "effective_density_of_conduction_states_at_300_K_per_cm3": 2.8e+19, "conduction_bottom_at": "near k = (0.3, 0, 0)", "distance_to_the_next_conduction_band_eV": 1.04, "hole_mass_mₑ": 1.3, "hole_masses_by_direction_mₑ": {"in the ab plane": 2.3, "along c": 0.73}, "hole_density_of_states_mass_mₑ": 6.5, "effective_density_of_valence_states_at_300_K_per_cm3": 4.2e+20, "valence_top_at": "near k = (0.16, 0, 0)", "distance_to_the_next_valence_band_eV": 0.0}, "ground_state": {"method": "r²SCAN", "program": "dft", "energy_above_hull_meV_per_atom": 0, "magnetic_order": "none"}, "notes_on_the_results": {"notes": ["The gap of these bands, 0.90 eV, is well under HSE06's with spin–orbit coupling, 1.61, but HSE06 can overstate the gaps of such compounds, so either may be the nearer."]}, "run_times": {"this_property": ["r²SCAN single point with band energies, 2 runs (8 atoms, 243 k-points): 7 s (bands at 1 k-point) and 9 s (bands at 38 k-points) on 4 vCPUs (AMD EPYC).", "r²SCAN single point with band energies, 5 runs (8 atoms, 243 k-points): from 6 s (bands at 252 k-points) to 11 s (bands at 320 k-points) on 16 vCPUs, summing to 41 s.", "BoltzTraP2, band interpolation and Boltzmann transport (8 atoms, 5 bands, 675 irreducible k-points): 31 s on 4 vCPUs (AMD EPYC).", "Together these used 14 vCPU-minutes."]}}